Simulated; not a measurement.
{"step": "Si–Si + HF → Si–F + H–Si", "site": "a vacancy of O", "place": "0.9 Å into the amorphous SiO₂ from interface 1, amorphous Al₂O₃ under amorphous SiO₂", "stack": "amorphous Al₂O₃ on amorphous SiO₂", "series": ["the reactions of one O vacancy (at O124, a vacancy of O) in a stack of amorphous Al₂O₃ on amorphous SiO₂, by the reagent", "the step Si–Si + HF → Si–F + H–Si, at the O vacancy of amorphous SiO₂ in a stack of amorphous Al₂O₃ on amorphous SiO₂, by its depth at interface 1, amorphous Al₂O₃ under amorphous SiO₂"], "model": "The clean cell has 235 atoms and is 11.0 × 11.0 Å in the plane. It repeats 11 Å of amorphous Al₂O₃ and 13 Å of amorphous SiO₂, with no vacuum. The periodic stack has 11 Å of amorphous Al₂O₃ and 13 Å of amorphous SiO₂, with two abrupt interfaces and no hydrogen. Both glasses were melted and quenched together, with walls to keep their cations from mixing, on the learned potential NEP89, and then annealed on the learned potential PET-MAD, while a restraint kept the layers from polarising along the normal. This one was chosen from 8 that r²SCAN relaxed, by their energies, gaps, built-in fields and odd coordinations. r²SCAN aged it by keeping whichever of 140 local disturbances lowered it, and relaxed its atoms and its period at a fixed area. It is one model of many possible local structures.", "method": "Plane-wave PAW DFT in our DFT code, with waves that fade out about a cutoff of 510 eV and end at 561, the one k-point (¼, ¼, ¼) and 0.01 eV of Gaussian smearing. A model of springs sketched routes for this step, with its possible partners and the sides from which they meet. A learned potential followed those, and proposed 2 routes. The meta-GGA r²SCAN took a single point at each one's top, and relaxed the ends of each, with all atoms free in a fixed lattice. It ran a climbing-image nudged elastic band of five inner images on 2 of them, and the one with about the lowest top is given, with a preference for the named bonds and for low ends. The screened hybrid HSE06 then relaxed that route's ends and band again. The values in the double range-separated hybrid HISS are single points on HSE06's structures. The values in r²SCAN+rVV10 and the GGA RPBE are single points on r²SCAN's structures. The periodic images of each stage's fitted dipole are removed by this study's own model of layered dielectrics. Every functional's start, top and end were solved with a search for lower electronic states. This is one step at one site of one model, and another mechanism can be lower. The energies have no vibrations, tunnelling or temperature.", "known_errors": "Against 10 measured activation energies of H₂'s reaction with dangling bonds and of the H's loss, with zero-point terms, HSE06 was 0.35 eV off on average (16% of their size). That missed our marks, but beat predicting no change between like cases. The others' mean misses were: HISS 0.36 eV (17%), r²SCAN 0.39 eV (18%). At the Si and Ge of a channel, its barriers counted from H₂ in the gas were on average 0.33 eV too low (21%), and its energies to free an H atom 0.48 eV too high (18%). Some of the measured barriers count from H₂ dissolved in the oxide, which could move that first error by 0.1 eV (6%) either way. Those are all in Si, SiGe, SiC or SiO₂, and no other material's, passivant's or step's energy was checked. In 162 cases drawn at random, a wider search from another seed found a top over 0.1 eV lower in r²SCAN for 11, by up to 1.05 eV (65% of its barrier). In 124 cases, VASP's r²SCAN barrier on the same structures differed by 0.01 eV on average (0.9%). A site alone was relaxed once from the clean stack's structure, with no search for lower forms. ", "conventions": "The reaction energy is the end's less the start's. Each is this route's own local minimum, with the reactants or the products side by side, and their lowest form can lie well under it. Atoms keep their numbers in the clean stack, but for added ones and the site's own H, which follow those, and z runs across the layers. Each near atom is given in one periodic image, so a bond may cross the cell's edge. An IAO charge is an atom's charge in our DFT code's intrinsic atomic orbitals.", "bonds_in_HSE06": {"broken": ["Si156–Si162", "F236–H237"], "formed": ["Si156–H237", "Si162–F236"]}, "barrier_eV": {"HSE06": 1.94, "HISS": 2.04, "r²SCAN": 1.82, "r²SCAN+rVV10": 1.81, "RPBE": 1.99}, "reverse_barrier_eV": {"HSE06": 1.85, "HISS": 2.04, "r²SCAN": 1.87, "r²SCAN+rVV10": 1.85, "RPBE": 1.69}, "reaction_energy_eV": {"HSE06": 0.08, "HISS": 0.0, "r²SCAN": -0.05, "r²SCAN+rVV10": -0.05, "RPBE": 0.31}, "eV over the neutral site alone and HF in the gas": {"start": {"HSE06": -0.16, "HISS": -0.2, "r²SCAN": -0.34, "r²SCAN+rVV10": -0.5, "RPBE": 0.11}, "top": {"HSE06": 1.78, "HISS": 1.84, "r²SCAN": 1.47, "r²SCAN+rVV10": 1.31, "RPBE": 2.1}, "end": {"HSE06": -0.08, "HISS": -0.2, "r²SCAN": -0.39, "r²SCAN+rVV10": -0.54, "RPBE": 0.41}}, "agreement_of_the_functionals": {"spread_of_the_barrier": "0.23 eV, or 12% of HSE06's barrier", "all_give_the_reaction_energy_one_sign": false}, "paths": {"HSE06": {"distance_along_it_angstrom": [0.0, 1.15, 3.23, 4.81, 5.71, 7.05, 8.97], "uncorrected_energy_eV": [0.0, 0.06, 0.95, 1.26, 1.23, 1.93, 0.08], "lengths_angstrom": {"Si156–Si162": [2.31, 2.31, 2.31, 2.31, 2.31, 2.55, 3.36], "Si156–H237": [3.08, 3.03, 2.61, 2.48, 2.52, 1.88, 1.43], "Si162–F236": [3.5, 3.26, 2.64, 2.4, 2.15, 1.92, 1.59], "F236–H237": [0.94, 0.94, 0.93, 0.94, 0.98, 1.11, 1.89]}}, "r²SCAN": {"distance_along_it_angstrom": [0.0, 1.64, 3.59, 5.75, 7.34, 8.77, 10.18], "uncorrected_energy_eV": [0.0, 0.12, 0.97, 1.16, 1.81, -0.01, -0.05], "lengths_angstrom": {"Si156–Si162": [2.31, 2.31, 2.31, 2.3, 2.55, 3.2, 3.36], "Si156–H237": [3.06, 3.01, 2.62, 2.53, 1.89, 1.44, 1.43], "Si162–F236": [3.45, 3.14, 2.6, 2.19, 1.97, 1.61, 1.6], "F236–H237": [0.94, 0.95, 0.94, 1.0, 1.11, 1.92, 1.9]}}}, "hydrogen's_vibrations_in_r²SCAN": {"moving_atoms_with_all_others_held": ["H237"], "harmonic_modes_per_cm": {"start": [588, 817, 3463], "top": ["499i", 784, 1765], "end": [787, 893, 2565]}, "zero_point_energy_to_add_eV": {"barrier": {"H": -0.144, "D": -0.102}, "reverse_barrier": {"H": -0.105, "D": -0.074}, "reaction_energy": {"H": -0.039, "D": -0.027}}}, "rates": {"about": "Estimates as (kT/h) exp(−barrier/kT), with any zero-point term above, and with no entropy or tunnelling. They are for atoms that already lie as at that end, so the supply of a reactant isn't in them. A barrier under 0.15 eV has none, nor has a path with no top between its ends, or an end that is held or that lies over a dip. The isotope ratio is from the harmonic partition functions of the modes above. An error of 0.1 eV is a factor of 18 at 125 °C, and of 6 at 400 °C.", "forward at 125 °C": {"log10_per_second": {"HSE06": -9.8, "HISS": -11.1, "r²SCAN": -8.3, "r²SCAN+rVV10": -8.2, "RPBE": -10.4}, "spread_in_decades": 2.9, "rate_over_that_with_D_for_every_moving_H": 3.8}, "forward at 400 °C": {"log10_per_second": {"HSE06": -0.3, "HISS": -1.0, "r²SCAN": 0.6, "r²SCAN+rVV10": 0.7, "RPBE": -0.7}, "spread_in_decades": 1.7, "rate_over_that_with_D_for_every_moving_H": 2.4}, "reverse at 125 °C": {"log10_per_second": {"HSE06": -9.2, "HISS": -11.6, "r²SCAN": -9.4, "r²SCAN+rVV10": -9.2, "RPBE": -7.1}, "spread_in_decades": 4.5, "rate_over_that_with_D_for_every_moving_H": 2.6}, "reverse at 400 °C": {"log10_per_second": {"HSE06": 0.1, "HISS": -1.3, "r²SCAN": -0.1, "r²SCAN+rVV10": 0.1, "RPBE": 1.3}, "spread_in_decades": 2.6, "rate_over_that_with_D_for_every_moving_H": 1.9}}, "electrons_in_HSE06": {"gap of amorphous Al₂O₃, eV": 5.44, "start": {"iao_charges": {"F236": -0.51, "H237": 0.46, "Si156": 1.36, "Si162": 1.41}, "localised orbitals over the valence edge of amorphous Al₂O₃": [{"eV": 0.65, "spin": "both", "filling": 1.0, "largest_shares": {"Si156": 0.24, "Si162": 0.22, "O54": 0.1, "O57": 0.09}}]}, "top": {"iao_charges": {"F236": -0.46, "H237": 0.28, "Si156": 1.36, "Si162": 1.59}, "localised orbitals over the valence edge of amorphous Al₂O₃": [{"eV": 0.54, "spin": "both", "filling": 1.0, "largest_shares": {"H237": 0.2, "Si156": 0.16, "F236": 0.15, "Si162": 0.09}}, {"eV": 7.61, "spin": "both", "filling": 0.0, "largest_shares": {"H237": 0.1, "Si162": 0.09, "Si156": 0.06, "O224": 0.03}}]}, "end": {"iao_charges": {"F236": -0.53, "H237": -0.16, "Si156": 1.56, "Si162": 1.86}}}, "ends_in_HSE06": {"start": [{"atom": "F236", "bonds_angstrom": {"H237": 0.939}}, {"atom": "H237", "bonds_angstrom": {"F236": 0.939}}, {"atom": "Si156", "bonds_angstrom": {"O55": 1.62, "O166": 1.636, "O54": 1.643, "Si162": 2.315}, "bond_angles_degrees": [99.7, 103.0, 103.8, 104.0, 109.7, 133.2]}, {"atom": "Si162", "bonds_angstrom": {"O57": 1.614, "O80": 1.628, "O224": 1.667, "Si156": 2.315}, "bond_angles_degrees": [93.4, 103.8, 104.4, 105.2, 116.5, 128.7]}], "end": [{"atom": "F236", "bonds_angstrom": {"Si162": 1.592}}, {"atom": "H237", "bonds_angstrom": {"Si156": 1.427}}, {"atom": "Si156", "bonds_angstrom": {"H237": 1.427, "O55": 1.6, "O54": 1.618, "O166": 1.622}, "bond_angles_degrees": [104.2, 106.3, 107.2, 107.3, 112.9, 117.9]}, {"atom": "Si162", "bonds_angstrom": {"F236": 1.592, "O57": 1.61, "O80": 1.627, "O224": 1.684}, "bond_angles_degrees": [93.9, 97.1, 99.9, 100.9, 130.9, 141.0]}]}, "near_atoms_in_HSE06_angstrom": {"start": {"H237": [-1.15, -0.86, 1.93], "F236": [-1.96, -1.0, 1.46], "Si162": [-0.72, 0.9, -1.21], "Si156": [-0.57, -1.41, -1.05], "O121": [2.11, -0.79, -0.85], "O55": [0.07, -2.4, 0.06], "O57": [0.52, 1.32, -2.15], "O80": [-1.17, 1.97, -0.07], "O66": [1.86, 0.51, 1.38], "O54": [0.07, -1.75, -2.52], "Si150": [2.88, 0.14, 0.19], "O166": [-2.12, -1.91, -1.19], "O224": [-2.04, 0.83, -2.24], "O61": [-0.03, -0.34, 3.08], "Si147": [1.21, 0.72, 2.82], "O85": [3.28, 1.56, -0.52], "Al11": [1.88, 1.0, -3.11], "O215": [0.6, 2.2, 3.03], "Si131": [-2.67, 2.45, 0.42], "Si136": [0.99, -3.7, -0.07], "O222": [-2.85, 1.92, 1.93], "O219": [2.18, -3.44, -1.17], "O171": [-3.77, 1.87, -0.59], "Si138": [-0.97, -0.25, 4.44], "Si164": [-3.3, -2.89, -0.79], "Al2": [-0.79, -1.82, -4.04], "Al13": [-2.04, 1.13, -3.95], "O78": [-1.99, 0.97, 4.23], "O128": [-0.27, 4.07, -2.46], "O203": [-4.43, -1.96, -0.09], "O235": [-1.59, -1.76, 4.61]}, "top, those over 0.1 Å from the start": {"H237": [0.0, 0.0, 0.0], "F236": [0.42, 0.97, 0.34], "Si162": [-0.75, 1.13, -1.18], "O121": [2.21, -0.86, -0.65], "O55": [-0.03, -2.46, 0.03], "O57": [0.45, 1.33, -2.24], "O80": [-1.41, 2.31, -0.29], "O66": [2.37, 0.43, 1.71], "O54": [-0.03, -1.68, -2.52], "Si150": [3.02, 0.15, 0.29], "O166": [-2.21, -1.84, -1.11], "O61": [0.2, -0.41, 3.1], "Si147": [1.41, 0.68, 2.96], "O215": [0.76, 2.16, 3.03], "Si131": [-2.86, 2.49, 0.42], "O222": [-2.86, 1.82, 1.89], "O171": [-3.93, 1.83, -0.57], "Si138": [-0.83, -0.37, 4.36], "O78": [-1.85, 0.84, 4.11], "O203": [-4.44, -2.08, -0.03], "O235": [-1.48, -1.89, 4.49]}, "end, those over 0.1 Å from the start": {"H237": [-0.49, -0.43, -0.29], "F236": [0.11, 1.31, 0.09], "Si162": [-0.7, 1.7, -1.22], "Si156": [-0.66, -1.65, -1.02], "O121": [2.08, -0.91, -0.72], "O55": [-0.21, -2.85, -0.06], "O57": [0.44, 1.49, -2.35], "O80": [-1.54, 2.88, -0.49], "O66": [2.07, 0.51, 1.53], "O166": [-2.26, -1.86, -1.2], "O224": [-1.94, 0.91, -2.03], "O61": [0.09, -0.42, 3.09], "Si147": [1.27, 0.68, 2.89], "O85": [3.12, 1.53, -0.64], "Si131": [-2.88, 2.67, 0.43], "Si136": [0.96, -3.92, -0.08], "O222": [-2.67, 1.89, 1.85], "O171": [-3.93, 1.87, -0.49], "Si138": [-0.9, -0.35, 4.37], "Al13": [-1.97, 1.16, -3.79], "O78": [-1.94, 0.85, 4.15], "O128": [-0.24, 3.98, -2.59], "O203": [-4.52, -2.01, -0.07], "O235": [-1.55, -1.86, 4.55]}}, "other_routes_in_r²SCAN": ["Its top lies 0.14 eV under the given one's, and in it Si162–F236 also forms."], "run_times": ["r²SCAN relaxation in our DFT code (235 atoms): 40 s on 16 vCPUs (AMD EPYC).", "r²SCAN single point with a search for lower states in our DFT code, 5 runs (234 to 236 atoms): 67 to 273 s each on 16 vCPUs (AMD EPYC, Intel Xeon).", "sketches of the reaction's routes from a model of springs: 5 s on 2 vCPUs (Intel Xeon).", "searches for saddles and their ends with a learned potential, and not DFT (236 atoms): 35 s on one shared H100.", "r²SCAN single point in our DFT code, 2 runs (236 atoms): 28 to 31 s each on 16 vCPUs (AMD EPYC).", "r²SCAN relaxation of a reaction's end in our DFT code, 5 runs (234 to 236 atoms): 54 to 129 s each on 16 vCPUs (AMD EPYC, Intel Xeon, Intel Xeon 6975P-C).", "r²SCAN elastic band in our DFT code, 2 runs (236 atoms): 1,154 to 2,412 s each on 16 vCPUs (Intel Xeon).", "HSE06 relaxation in our DFT code (235 atoms): 16 s on one H200.", "HSE06 single point with a search for lower states in our DFT code (235 atoms): 25 s on one H200.", "HSE06 relaxation of a reaction's end in our DFT code, 2 runs (236 atoms): 183 to 269 s each on 16 vCPUs (AMD EPYC 9755, Intel Xeon 6975P-C).", "HSE06 elastic band in our DFT code (236 atoms): 6,107 s on 16 vCPUs (Intel Xeon).", "HSE06 single point with a search for lower states in our DFT code, 4 runs (234 to 236 atoms): 24 to 28 s each on one H100.", "HSE06 relaxation of a reaction's end in our DFT code (234 atoms): 12 s on one H100.", "HISS single point with a search for lower states in our DFT code, 4 runs (234 to 236 atoms): 38 to 40 s each on one H100.", "HISS single point with a search for lower states in our DFT code (235 atoms): 36 s on one H200.", "RPBE single point with a search for lower states in our DFT code, 5 runs (234 to 236 atoms): 46 to 151 s each on 16 vCPUs (AMD EPYC, AMD EPYC 9755, Intel Xeon, Intel Xeon Platinum 8488C).", "r²SCAN+rVV10 single point with a search for lower states in our DFT code, 5 runs (234 to 236 atoms): 76 to 253 s each on 16 vCPUs (AMD EPYC, AMD EPYC 9755, Intel Xeon).", "r²SCAN displacements of hydrogen in our DFT code, 3 runs (236 atoms): 124 to 212 s each on 16 vCPUs (AMD EPYC, Intel Xeon)."]}